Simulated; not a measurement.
{"property": "binding energies and charge levels of a defect pair", "host": "4H-SiC", "formula": "SiC", "space_group": "P6_3mc", "defect": "As on a site of Si next to a vacancy of C", "symbol": "As_Si–v_C", "method": "The defects' values and the gaps are calculated by DFT, and not measured. The main ones are the hybrid HSE06's, with r²SCAN's beside them where those were obtained. The program is the DFT code, a plane-wave PAW code, at 420 eV, with one mean-value k-point in each supercell. In every functional the cell is held at r²SCAN's lattice, and the host's sites and the distances between them are r²SCAN's. At each charge r²SCAN relaxed many starts in the small cell (sites, bonds made or broken, spins and random moves), and the best of those in the main cell. HSE06 then relaxed the best few at the charges that might be stable, with further starts where a carrier might settle on one atom. In the main cell the lowest states' energies add r²SCAN's change from that k-point to a 2×2×2 mesh. Charged cells have Kumagai and Oba's correction (Phys. Rev. B 89, 195205), by our own code, with the static permittivity. Band edges are the perfect crystal's in the same functional, a hybrid's from a coarse mesh plus r²SCAN's change to a fine one, and they aren't shifted to the measured gap. As a check of the size, r²SCAN's lowest structures were relaxed again in the large cell. There is no spin–orbit coupling, dispersion term or vibrational energy. Each run's spin is collinear and fixed. Open shells with no net spin were tried only on dangling bonds in a covalent crystal, or where some moments had turned over by themselves. Holes on separate anions were mostly tried only with parallel spins, so their net spin is undecided.", "known_error": "Against 60 measured levels of pairs, most of them in Si and none a deep one in an oxide, this method's HSE06 missed by 0.09 eV on average and by at most 0.42, so close levels or spins may be in the wrong order, and 14 of the 60 came out metastable or at or beyond a band's edge. Against 18 measured binding energies HSE06 missed by 0.21 eV on average and by at most 0.74, nearly always binding too strongly. Other functionals' values weren't checked against measurements. Levels in wide-gap oxides and nitrides are probably less sure, since they move with the share of exact exchange. The large cell moved about 95% of r²SCAN's levels and bindings by 0.09 eV or less, though it tends to move a layered host's further. Searching 61 defects again, with three times the random moves, found a lower state in HSE06 for 5 of them, by 0.2 to 0.5 eV, and at 7 of 183 stable charges.", "definitions": "The two parts are nearest neighbours of their kinds of site, and an interstitial lies beside its partner or on an atom beside it. A binding energy is the separate parts' energy less the pair's, so it's positive where they attract. At a fixed charge the parts share it in the cheapest way that their counted states allow, which may leave a hole (h⁺) or an electron (e⁻) to the crystal. At a given Fermi level each has its own stable charge, and electrons come and go at that level. A neutral defect is the lowest of its neutral state and its charged ones with their carriers given to the crystal, at the band's edge or self-trapped. Each charge has the lowest sites, shape and spin that were found for it, so a level may join states on unlike sites. Levels are thermodynamic. Stable charges, structures and unlabelled values are HSE06's. A level at or just beyond an edge is of a localised state, and may lie inside the real gap, above all where HSE06's is too narrow. Another functional's values are for the same charges, from its own valence band, and may lie outside its own gap. They're left out where no such state was obtained in it, or its lowest isn't counted. A state isn't counted if a carrier has over 30% of its weight spread on the far half of the atoms, so shallow, hydrogen-like levels are missing, and such a donor or acceptor shows as charged across the gap. Nor is one in which the host breaks down at an extreme charge, by joining its anions with more holes than the parts bring or by further atoms leaving their sites, though most that have a milder charge's shape do count, as do most pairs with v_O at +2. Such states weren't searched in full. A state's energy is its cell's less the perfect cell's, with its electrons exchanged at the valence band's top and no reservoir for its atoms. Its nearest atoms are in Å from its middle. An atom's moment is the spin in its share of the cell, which can be a neighbour's dangling bond's. A small v is a vacancy.", "notes_with_values_in_HSE06_unless_they_name_another_method": [], "band_gap_eV": {"HSE06": 3.14, "r2SCAN": 2.6}, "binding_energies": {"at_fixed_charge": [{"reaction": "As_Si(+1) + v_C(+2) → As_Si–v_C(+3)", "binding_eV": {"HSE06": -0.23, "r2SCAN": -0.18, "r2SCAN_in_the_large_cell": -0.18}}, {"reaction": "As_Si(+1) + v_C(+1) → As_Si–v_C(+2)", "binding_eV": {"HSE06": 0.7, "r2SCAN": 0.74, "r2SCAN_in_the_large_cell": 0.74}}, {"reaction": "As_Si(+1) + v_C(0) → As_Si–v_C(+1)", "binding_eV": {"HSE06": 1.59, "r2SCAN": 1.67, "r2SCAN_in_the_large_cell": 1.64}}, {"reaction": "As_Si(+1) + v_C(-1) → As_Si–v_C(0)", "binding_eV": {"HSE06": 2.27, "r2SCAN": 2.3, "r2SCAN_in_the_large_cell": 2.29}}, {"reaction": "As_Si(+1) + v_C(-2) → As_Si–v_C(-1)", "binding_eV": {"HSE06": 2.61, "r2SCAN": 2.62, "r2SCAN_in_the_large_cell": 2.59}}], "by_fermi_level_in_HSE06": [{"fermi_level": "the valence band's top", "reaction": "As_Si(+1) + v_C(+2) → As_Si–v_C(+3)", "binding_eV": {"HSE06": -0.23}}, {"fermi_level": "mid-gap", "reaction": "As_Si(+1) + v_C(+2) + 2 e⁻ → As_Si–v_C(+1)", "binding_eV": {"HSE06": 1.32}}, {"fermi_level": "the conduction band's bottom", "reaction": "As_Si(+1) + v_C(-2) → As_Si–v_C(-1)", "binding_eV": {"HSE06": 2.61}}], "between_neutral_defects_in_HSE06": {"binding_eV": {"HSE06": 2.69}, "with_their_carriers_in_the_crystal": ["As_Si(+1)"]}, "further_apart_in_r2SCAN": {"charge": 1, "about": "Some pairings beyond nearest neighbours, on the nearest pair's kinds of site, each relaxed once at its spin, with no search. A negative energy means that it's bound more strongly.", "pairings": [{"sites_apart_Å": 3.61, "energy_above_the_nearest_pair_eV": {"r2SCAN": 1.75}}, {"sites_apart_Å": 3.62, "energy_above_the_nearest_pair_eV": {"r2SCAN": 1.71}}]}}, "stable_charges_in_HSE06": [3, 2, 1, 0, -1], "charge_transition_levels": [{"transition": "(+3/+2)", "above_valence_band_eV": {"HSE06": 0.74, "r2SCAN": 0.28, "r2SCAN_in_the_large_cell": 0.29}, "below_conduction_band_in_HSE06_eV": 2.4}, {"transition": "(+2/+1)", "above_valence_band_eV": {"HSE06": 0.85, "r2SCAN": 0.52, "r2SCAN_in_the_large_cell": 0.53}, "below_conduction_band_in_HSE06_eV": 2.29}, {"transition": "(+1/0)", "above_valence_band_eV": {"HSE06": 2.04, "r2SCAN": 1.61, "r2SCAN_in_the_large_cell": 1.62}, "below_conduction_band_in_HSE06_eV": 1.1}, {"transition": "(0/-1)", "above_valence_band_eV": {"HSE06": 2.4, "r2SCAN": 2.03, "r2SCAN_in_the_large_cell": 2.03}, "below_conduction_band_in_HSE06_eV": 0.74}], "levels_at_or_just_beyond_an_edge_in_HSE06": [{"transition": "(-1/-2)", "above_valence_band_eV": {"HSE06": 3.14, "r2SCAN": 2.5, "r2SCAN_in_the_large_cell": 2.5}, "below_conduction_band_in_HSE06_eV": 0.0}], "parts_alone": {"As_Si": {"stable_charges_in_HSE06": [1], "charge_transition_levels": []}, "v_C": {"stable_charges_in_HSE06": [2, 1, 0, -1, -2], "charge_transition_levels": [{"transition": "(+2/+1)", "above_valence_band_eV": {"HSE06": 1.66, "r2SCAN": 1.21, "r2SCAN_in_the_large_cell": 1.21}, "below_conduction_band_in_HSE06_eV": 1.48}, {"transition": "(+1/0)", "above_valence_band_eV": {"HSE06": 1.75, "r2SCAN": 1.45, "r2SCAN_in_the_large_cell": 1.42}, "below_conduction_band_in_HSE06_eV": 1.39}, {"transition": "(0/-1)", "above_valence_band_eV": {"HSE06": 2.72, "r2SCAN": 2.23, "r2SCAN_in_the_large_cell": 2.26}, "below_conduction_band_in_HSE06_eV": 0.42}, {"transition": "(-1/-2)", "above_valence_band_eV": {"HSE06": 2.74, "r2SCAN": 2.35, "r2SCAN_in_the_large_cell": 2.34}, "below_conduction_band_in_HSE06_eV": 0.4}]}}, "states": [{"method": "HSE06, with r²SCAN's change to the finer mesh in its energy", "charge": 3, "stable_for_fermi_levels_eV": [0.0, 0.74], "net_spin_μB": 0, "structure": "One As lies on a 4-fold site of Si, with 3 C at 1.95 Å. A 4-fold site of C is empty, 1.76 Å from the As.", "energy_eV": {"HSE06": -3967.567}, "of_which_Kumagai_Oba_correction_eV": 1.431, "nearest_atoms": ["As 0.72 0.41 0.30", "C 2.36 -0.44 -0.32", "C 0.80 2.26 -0.32", "C 0.81 0.47 2.25", "Si -0.71 -2.43 0.43", "Si -2.46 0.61 0.43", "Si -0.71 -0.41 -2.58"], "next_state_found": {"method": "HSE06, with r²SCAN's change to the finer mesh in its energy", "higher_by_eV": {"HSE06": 0.11}, "net_spin_μB": 0, "structure": "One As lies on a 4-fold site of Si, with 3 C at 1.94 to 1.95 Å. A 4-fold site of C is empty, 1.76 Å from the As."}}, {"method": "HSE06, with r²SCAN's change to the finer mesh in its energy", "charge": 2, "stable_for_fermi_levels_eV": [0.74, 0.85], "net_spin_μB": 1, "structure": "One As lies on a 4-fold site of Si, with 3 C at 1.95 Å. A 4-fold site of C is empty, 1.86 Å from the As. Its largest moments, in μB, are 0.22 on As, 0.12 on Si, 0.12 on Si and 0.12 on Si.", "energy_eV": {"HSE06": -3966.828}, "of_which_Kumagai_Oba_correction_eV": 0.656, "nearest_atoms": ["As 0.00 0.00 -0.93", "C 0.00 1.82 -1.63", "C -1.57 -0.91 -1.63", "C 1.57 -0.91 -1.63", "Si 0.00 1.89 1.63", "Si -1.64 -0.95 1.63", "Si 1.64 -0.95 1.63"], "next_state_found": {"method": "HSE06, with r²SCAN's change to the finer mesh in its energy", "higher_by_eV": {"HSE06": 0.04}, "net_spin_μB": 1, "structure": "One As lies on a 4-fold site of Si, with 3 C at 1.94 Å. A 4-fold site of C is empty, 1.84 Å from the As. Its largest moments, in μB, are 0.23 on As, 0.12 on Si, 0.12 on Si and 0.11 on Si."}}, {"method": "HSE06, with r²SCAN's change to the finer mesh in its energy", "charge": 1, "stable_for_fermi_levels_eV": [0.85, 2.04], "net_spin_μB": 0, "structure": "One As lies on a 4-fold site of Si, with 3 C at 1.96 Å. A 4-fold site of C is empty, 1.88 Å from the As.", "energy_eV": {"HSE06": -3965.977}, "of_which_Kumagai_Oba_correction_eV": 0.168, "nearest_atoms": ["As 0.00 0.00 -0.94", "Si -1.52 -0.88 1.66", "Si 0.00 1.77 1.66", "Si 1.53 -0.89 1.66", "C 1.58 -0.91 -1.66", "C -1.58 -0.91 -1.67", "C 0.00 1.82 -1.66"], "next_state_found": {"method": "HSE06, with r²SCAN's change to the finer mesh in its energy", "higher_by_eV": {"HSE06": 0.06}, "net_spin_μB": 0, "structure": "One As lies on a 4-fold site of Si, with 3 C at 1.96 Å. A 4-fold site of C is empty, 1.85 Å from the As."}}, {"method": "HSE06, with r²SCAN's change to the finer mesh in its energy", "charge": 0, "stable_for_fermi_levels_eV": [2.04, 2.4], "net_spin_μB": 1, "structure": "One As lies on a 4-fold site of Si, with 3 C at 1.97 to 2.00 Å. A 4-fold site of C is empty, 1.82 Å from the As. Its largest moments, in μB, are 0.40 on Si.", "energy_eV": {"HSE06": -3963.938}, "of_which_Kumagai_Oba_correction_eV": 0, "nearest_atoms": ["As -0.75 0.43 0.30", "Si 0.92 -2.05 0.34", "Si 2.27 0.24 0.35", "Si 0.77 -0.44 -2.24", "C -2.42 -0.42 -0.31", "C -0.83 2.30 -0.30", "C -0.82 0.48 2.30"], "next_state_found": {"method": "HSE06, with r²SCAN's change to the finer mesh in its energy", "higher_by_eV": {"HSE06": 0.03}, "net_spin_μB": 1, "structure": "One As lies on a 4-fold site of Si, with 3 C at 1.96 to 1.99 Å. A 4-fold site of C is empty, 1.80 Å from the As. Its largest moments, in μB, are 0.39 on Si."}}, {"method": "HSE06, with r²SCAN's change to the finer mesh in its energy", "charge": -1, "stable_for_fermi_levels_eV": [2.4, 3.14], "net_spin_μB": 0, "structure": "One As lies on a 4-fold site of Si, with 3 C at 1.98 to 1.99 Å. A 4-fold site of C is empty, 1.81 Å from the As. Of the host's other atoms, these have drawn together: Si–Si from 3.08 to 2.56 Å and Si–Si from 3.08 to 2.56 Å.", "energy_eV": {"HSE06": -3961.534}, "of_which_Kumagai_Oba_correction_eV": 0.147, "nearest_atoms": ["As -0.74 0.42 0.31", "Si 0.90 -1.83 0.10", "Si 0.73 -0.61 -2.14", "Si 2.29 0.29 0.41", "C -2.43 -0.41 -0.32", "C -0.83 2.29 -0.31", "C -0.83 0.50 2.29"], "next_state_found": {"method": "HSE06, with r²SCAN's change to the finer mesh in its energy", "higher_by_eV": {"HSE06": 0.06}, "net_spin_μB": 0, "structure": "One As lies on a 4-fold site of Si, with 3 C at 1.97 to 1.98 Å. A 4-fold site of C is empty, 1.79 Å from the As. Of the host's other atoms, these have drawn together: Si–Si from 3.08 to 2.57 Å and Si–Si from 3.08 to 2.57 Å."}}, {"method": "HSE06, with r²SCAN's change to the finer mesh in its energy", "charge": -2, "stable_for_fermi_levels_eV": null, "net_spin_μB": 1, "structure": "One As lies 0.78 Å from a 4-fold site of C, with 3 Si at 2.32 to 2.35 Å and 3 C at 2.59 to 2.62 Å. A 4-fold site of Si is empty, 1.10 Å from the As. Its largest moments, in μB, are 0.20 on As, 0.16 on C, 0.12 on C and 0.11 on C.", "energy_eV": {"HSE06": -3958.39}, "of_which_Kumagai_Oba_correction_eV": 0.652}], "search": {"charges_tried": [-3, -2, -1, 0, 1, 2, 3, 4, 5], "r2SCAN_relaxations_in_the_small_cell": 380, "r2SCAN_relaxations_in_the_main_cell": 86, "HSE06_relaxations": 30}, "host_crystal": {"lattice": "relaxed in r²SCAN", "primitive_cell_Å": ["3.0775 0.0000 0.0000", "-1.5388 2.6652 0.0000", "0.0000 0.0000 10.0765"], "atoms_Å": ["Si 0.0000 0.0000 10.0762", "Si 0.0000 0.0000 5.0380", "Si 0.0000 1.7768 2.5194", "Si 1.5388 0.8884 7.5577", "C 0.0000 0.0000 1.8885", "C 0.0000 0.0000 6.9268", "C 0.0000 1.7768 4.4143", "C 1.5388 0.8884 9.4526"], "static_permittivity_in_r2SCAN_xx_yy_zz": [9.7, 9.7, 10.4], "supercells": {"small": {"atoms": 96, "nearest_image_Å": 10.7}, "main": {"atoms": 160, "nearest_image_Å": 12.3, "matrix": [[0, 4, 0], [2, -1, -1], [-5, -2, 0]], "k_point": [0.188, 0.145, 0.25]}, "large": {"atoms": 320, "nearest_image_Å": 15.9}}}, "run_times": ["search of many r²SCAN relaxations, four at a time, in the small cell, 14 runs (95 to 96 atoms): 226 to 1,158 s each on 16 vCPUs (AMD EPYC).", "r²SCAN relaxation, in the main cell, 89 runs: 28 to 271 s each on 8 vCPUs (AMD EPYC, Intel Xeon).", "HSE06 band edges, in the primitive cell (8 atoms): 8 s on 32 vCPUs (AMD EPYC).", "r²SCAN band edges, in the primitive cell, 2 runs (8 atoms): 6 to 10 s each on 32 vCPUs (AMD EPYC).", "HSE06 relaxation, in the main cell, 31 runs: 5 to 15 s each on one H100.", "r²SCAN single point, in the main cell on 2×2×2 k-points, 40 runs: 26 to 126 s each on 16 vCPUs (AMD EPYC).", "r²SCAN single point, in the main cell, 18 runs: 21 to 63 s each on 8 vCPUs (AMD EPYC, Intel Xeon).", "r²SCAN relaxation, in the large cell: 31 s on 32 vCPUs (AMD EPYC).", "r²SCAN relaxation, in the large cell, 6 runs: 4 to 6 s each on one H100."]}